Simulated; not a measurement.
{"material": "Fd-3m LaMg₂(100) on P4/nmm PaAs₂(001)", "family": "joints between two conductors", "design": {"substrate": "PaAs2", "film": "LaMg2", "fit": 1}, "method": "One abrupt interface between two stoichiometric slabs in vacuum, at 0 K, with the film strained to the substrate. Indices are on the axes of each space group's standard setting. Each crystal was relaxed beforehand in r²SCAN+rVV10 in VASP. The learned potential PET-MAD ranked its faces and endings, and with D3 chose the arrangement, and but for magnetic metals and some other magnets set the film's thinning and inner displacements and each slab's far face, which DFT holds as they are. r²SCAN+rVV10 in our DFT code (PAW, 480 eV, dipole correction) relaxed up to 6 Å on each side of the interface, and the same atoms of each slab alone, for up to three pairs of endings. The values are those of the pair with the highest work of separation less the cost of its two cuts, which is the potential's less what the bare slabs gain in DFT.", "check_against_measurements": {"summary": "The works were compared with published values for 30 pairs. The 6 pairs of solid elements, whose values rest on estimated surface energies, were 0.27 J/m² off (root mean square), but the 24 of a metal on a carbide, nitride or boride, mostly measured as liquid drops and then raised by 28% (the median by which the solid metals' calculated surface energies exceed their liquids' measured surface tensions), were 1.3 J/m² too high on average, and their differences hardly beat predicting none (1.15 against 1.26 J/m²). The work functions of 41 faces, nearly all of elements, were 0.31 eV off, and 0.11 eV too low on average. Works between other compounds, and the distance, are unchecked. About a fifth of the library was added after this comparison: most of its magnets, ordered alloys and semimetals, every crystal of over 24 atoms, and those with Pr, Nd or a noble gas.", "properties": {"work of separation": {"bar": "missed, with an error in a change of 1.18 J/m², against a bar of 0.45 and 1.44 for predicting no change", "least_change_taken_as_resolved": "1.45 J/m²"}, "contact potential": {"bar": "missed, with an error in a change of 0.41 eV, against a bar of 0.30 and 0.82 for predicting no change", "least_change_taken_as_resolved": "0.45 eV"}}}, "warnings": ["Nothing tests how far the two crystals would react in time, or whether this interface could be grown. Other faces, endings or oxygen contents can give very different values."], "substrate": {"formula": "PaAs2", "space_group": "P4/nmm", "lattice_lengths_A": [3.998, 3.998, 8.139], "face": "(001)", "cells_in_the_ending": 1, "outer_planes_before_relaxing": "As, Pa at 0.7 Å, As₂ at 2.9 Å", "on_the_relaxed_bare_face": "each element's outermost atom lies at a depth of 0.0 Å for As and 0.8 Å for Pa", "bare_work_function_eV": 4.65}, "film": {"formula": "LaMg2", "space_group": "Fd-3m", "lattice_lengths_A": [8.759, 8.759, 8.759], "face": "(100)", "cells_in_the_ending": 1, "outer_planes_before_relaxing": "La, Mg₂ at 1.1 Å, La at 2.2 Å", "on_the_relaxed_bare_face": "each element's outermost atom lies at a depth of 0.0 Å for La and 0.7 Å for Mg", "note": "The lattice lengths are the unstrained crystal's, and the bare levels the strained film's.", "bare_work_function_eV": 3.0}, "fit": "2 cells of LaMg₂(100) on 5 of PaAs₂(001), with [010] along [120], in 79.9 Å² and 96 atoms; the film is strained by +2.1% and +2.1% in the plane and −1.0% along its normal", "values": {"work_of_separation_J_per_m2": 1.56, "shortest_distance_across_A": 2.74, "contact_potential_eV": -1.65}, "standard_errors": {"work_of_separation_J_per_m2": 0.01, "contact_potential_eV": 0.25, "shortest_distance_across_A": 0.05}, "definitions": {"work_of_separation_J_per_m2": "The energy to part the interface into two relaxed slabs, with the film still strained.", "shortest_distance_across_A": "The shortest distance between an atom of the substrate and one of the film.", "contact_potential_eV": "The film's work function less the substrate's, on the bare faces that join.", "standard_errors": "Rough allowances for tied endings, a field in a slab, charge in r²SCAN's bands or a semimetal's gap on the k-mesh. They aren't statistical, and leave out the method's own error."}, "search": ["the learned potential PET-MAD, with D3's dispersion, relaxed 30 placings of 3 pairs of endings, and has a work of separation of 1.77 J/m² for this one", "PaAs₂ ends, before relaxing and in one cell of its face, in As, Pa at 0.7 Å, As₂ at 2.9 Å", "LaMg₂ ends, before relaxing and in one cell of its face, in La, Mg₂ at 1.1 Å, La at 2.2 Å"], "other_endings": ["in the same DFT with LaMg₂ ending in Mg₂, La at 1.1 Å, Mg₂ at 2.2 Å, which ranks 0.03 J/m² behind: contact potential −1.16 eV and work of separation 1.54 J/m², with a bare work function of 3.49 eV for LaMg₂ and Mg–As nearest across (its joined cell's furthest atom, of Mg, moved 0.31 Å)", "in the same DFT with LaMg₂ ending in Mg, La at 1.1 Å, Mg₂ at 2.2 Å (the cut goes through a plane of Mg₂, and leaves it partly filled, with Mg), which ranks 0.23 J/m² behind: contact potential −1.42 eV and work of separation 1.40 J/m², with a bare work function of 3.23 eV for LaMg₂ and Mg–As nearest across (its joined cell's furthest atom, of Mg, moved 0.68 Å)", "another pair of endings ties with the first, in this ranking or in the potential's alone, so its values could have come first"], "bonding": "shortest distance across 2.74 Å (Mg–As, the film's atom first); contacts within 1.17 times their covalent radii and 0.7 Å of both atoms' shortest: Mg–As 6.3 per nm² at 2.74–3.01 Å, La–As 7.5 per nm² at 2.79–3.45 Å, La–Pa 2.5 per nm² at 3.11–3.28 Å", "structure": {"cell_A": [[3.998, 7.995, 0.0], [-7.995, 3.998, 0.0], [0.0, 0.0, 40.32]], "symbols": "As Pa As As Pa As As Pa As As Pa As As Pa As As Pa As As Pa As As Pa As As Pa As As Pa As As Pa As As Pa As As Pa As As Pa As As Pa As As Pa As As Pa As As Pa As As Pa As As Pa As Mg Mg La Mg Mg La Mg Mg La Mg Mg La Mg Mg La Mg Mg La Mg Mg La Mg Mg La Mg Mg La Mg Mg La Mg Mg La Mg Mg La", "substrate_atoms": 60, "positions_from_the_learned_potential_A": [[-2.01, 4.0, 6.67], [-4.0, 6.0, 7.42], [-3.99, 3.99, 9.66], [-2.01, 5.99, 9.66], [-2.0, 4.0, 11.93], [-4.0, 6.0, 12.6], [-2.0, 4.0, 14.86], [-4.0, 6.0, 15.53], [-3.97, 4.01, 17.8], [-2.01, 5.98, 17.77], [-1.93, 4.04, 19.99], [-4.0, 6.03, 21.05], [-2.01, 8.0, 6.67], [-4.0, 10.0, 7.42], [-3.99, 7.99, 9.66], [-2.01, 9.98, 9.66], [-2.0, 8.0, 11.93], [-4.0, 9.99, 12.6], [-2.0, 8.0, 14.86], [-4.0, 9.99, 15.53], [-4.02, 7.97, 17.78], [-2.0, 10.0, 17.8], [-2.05, 7.96, 19.92], [-3.93, 9.89, 21.08], [-6.0, 4.0, 6.67], [-0.0, 2.0, 7.42], [-3.99, 11.99, 9.66], [-6.01, 5.99, 9.66], [-6.0, 4.0, 11.93], [0.0, 2.0, 12.6], [-6.0, 4.0, 14.86], [0.0, 2.0, 15.53], [-3.98, 11.94, 17.8], [-6.01, 5.98, 17.81], [-5.98, 3.99, 19.99], [-0.18, 1.86, 20.77], [1.99, 4.0, 6.67], [-0.0, 6.0, 7.42], [0.0, 3.99, 9.66], [1.99, 5.99, 9.66], [2.0, 4.0, 11.93], [-0.0, 6.0, 12.6], [2.0, 4.0, 14.86], [-0.0, 6.0, 15.53], [0.04, 3.97, 17.79], [2.01, 5.95, 17.8], [-5.97, 8.03, 20.0], [0.02, 6.0, 21.04], [1.99, 8.0, 6.67], [-4.0, 2.0, 7.42], [0.0, 7.99, 9.66], [-2.01, 1.99, 9.66], [2.0, 8.0, 11.93], [-4.0, 2.0, 12.6], [2.0, 8.0, 14.86], [-4.0, 2.0, 15.53], [0.0, 8.0, 17.79], [-2.01, 1.99, 17.78], [1.96, 7.96, 19.98], [-3.78, 2.2, 20.93], [0.76, 4.24, 33.65], [-0.25, 7.28, 33.65], [-1.74, 1.76, 32.63], [1.78, 6.26, 31.65], [-3.26, 11.24, 31.65], [-0.75, 8.75, 30.69], [2.76, 8.25, 29.5], [-4.24, 9.26, 29.5], [0.26, 5.76, 28.47], [-0.24, 2.26, 27.38], [0.76, 9.25, 27.38], [3.24, 6.78, 26.3], [0.77, 4.36, 25.41], [-0.22, 7.19, 25.4], [-1.86, 1.77, 23.66], [1.83, 6.3, 23.07], [-3.29, 11.41, 23.19], [-1.13, 8.48, 22.63], [-1.23, 10.23, 33.65], [-6.25, 5.28, 33.65], [-3.74, 7.75, 32.63], [-4.22, 4.26, 31.65], [-1.27, 5.25, 31.65], [1.25, 2.76, 30.69], [-3.24, 6.25, 29.5], [-2.24, 3.26, 29.5], [-5.74, 3.76, 28.47], [-2.24, 8.25, 27.38], [-5.24, 7.25, 27.38], [-2.72, 4.73, 26.28], [-1.26, 10.29, 25.34], [-6.18, 5.18, 25.41], [-3.84, 7.79, 23.81], [-4.21, 4.15, 23.01], [-1.28, 5.11, 23.26], [-6.44, 6.8, 22.72]], "relaxed_positions_A": [[-2.01, 4.0, 6.67], [-4.0, 6.0, 7.42], [-3.99, 3.99, 9.66], [-2.01, 5.99, 9.66], [-2.0, 4.0, 11.93], [-4.0, 6.0, 12.6], [-2.0, 4.0, 14.86], [-4.0, 6.0, 15.53], [-4.01, 4.01, 17.8], [-2.01, 5.99, 17.77], [-1.97, 4.05, 19.97], [-4.05, 6.04, 21.04], [-2.01, 8.0, 6.67], [-4.0, 10.0, 7.42], [-3.99, 7.99, 9.66], [-2.01, 9.98, 9.66], [-2.0, 8.0, 11.93], [-4.0, 9.99, 12.6], [-2.0, 8.0, 14.86], [-4.0, 9.99, 15.53], [-4.0, 7.99, 17.78], [-2.0, 10.0, 17.79], [-2.03, 7.97, 19.92], [-3.98, 9.91, 21.04], [-6.0, 4.0, 6.67], [-0.0, 2.0, 7.42], [-3.99, 11.99, 9.66], [-6.01, 5.99, 9.66], [-6.0, 4.0, 11.93], [0.0, 2.0, 12.6], [-6.0, 4.0, 14.86], [0.0, 2.0, 15.53], [-3.99, 11.98, 17.8], [-6.0, 5.99, 17.8], [-6.01, 3.99, 19.99], [-0.16, 1.94, 20.76], [1.99, 4.0, 6.67], [-0.0, 6.0, 7.42], [0.0, 3.99, 9.66], [1.99, 5.99, 9.66], [2.0, 4.0, 11.93], [0.0, 6.0, 12.6], [2.0, 4.0, 14.86], [0.0, 6.0, 15.53], [-0.01, 4.0, 17.78], [2.01, 6.02, 17.79], [-5.98, 8.03, 19.93], [0.02, 6.0, 21.0], [1.99, 8.0, 6.67], [-4.0, 2.0, 7.42], [0.0, 7.99, 9.66], [-2.01, 1.99, 9.66], [2.0, 8.0, 11.93], [-4.0, 2.0, 12.6], [2.0, 8.0, 14.86], [-4.0, 2.0, 15.53], [0.01, 8.01, 17.79], [-2.0, 2.0, 17.79], [1.97, 7.98, 19.98], [-3.84, 2.15, 20.85], [0.79, 4.24, 33.84], [-0.23, 7.28, 33.84], [-1.72, 1.76, 32.82], [1.8, 6.26, 31.84], [-3.24, 11.24, 31.84], [-0.72, 8.75, 30.88], [2.78, 8.25, 29.69], [-4.22, 9.26, 29.69], [0.28, 5.76, 28.66], [-0.22, 2.26, 27.57], [0.78, 9.25, 27.57], [3.25, 6.77, 26.46], [0.76, 4.35, 25.55], [-0.19, 7.18, 25.57], [-1.88, 1.76, 23.75], [1.82, 6.27, 23.13], [-3.27, 11.36, 23.26], [-0.96, 8.49, 22.8], [-1.21, 10.23, 33.84], [-6.23, 5.28, 33.84], [-3.72, 7.75, 32.82], [-4.2, 4.26, 31.84], [-1.24, 5.25, 31.84], [1.28, 2.76, 30.88], [-3.22, 6.25, 29.69], [-2.22, 3.26, 29.69], [-5.72, 3.76, 28.66], [-2.22, 8.25, 27.57], [-5.22, 7.25, 27.57], [-2.68, 4.75, 26.41], [-1.22, 10.28, 25.49], [-6.17, 5.15, 25.59], [-3.81, 7.83, 23.8], [-4.23, 4.13, 23.07], [-1.29, 5.13, 23.29], [-6.52, 6.71, 22.88]], "largest_force_eV_per_A": 0.077}, "run_times": ["structure search with the learned potential PET-MAD and D3 (96 atoms): 135 s on 16 vCPUs (AMD EPYC).", "r²SCAN+rVV10 relaxation of a slab in our DFT code, 4 runs (60 to 96 atoms): 300 to 1,438 s each on 16 vCPUs (AMD EPYC, Intel Xeon).", "r²SCAN+rVV10 single point of a slab in our DFT code, 4 runs (60 to 96 atoms): 455 to 2,249 s each on 16 vCPUs (AMD EPYC, Intel Xeon).", "r²SCAN+rVV10 relaxation of a slab in our DFT code, 3 runs (36 atoms): 23 to 39 s each on 16 vCPUs (AMD EPYC, Intel Xeon).", "r²SCAN+rVV10 single point of a slab in our DFT code, 3 runs (36 atoms): 30 to 37 s each on 16 vCPUs (AMD EPYC)."]}